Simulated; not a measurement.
{"formula": "Ba2Sr2Sn15", "space_group": "R-3m", "property": "plasma frequency and Fermi velocity", "method": {"name": "r²SCAN", "program": "The DFT code and BoltzTraP2 26.3.1", "known_error": "In our tests on 28 metals, its plasma frequencies missed the measured ones by 13% in the median and were mostly too high, most of all in the magnets Fe and FeSn, at 1.7 and 2.6 times the measured."}, "notes": ["BoltzTraP2 interpolated the bands from 2054 irreducible k-points. The sums over the Fermi surface are at 300 K, without spin–orbit coupling. The plasma frequency is Drude's, unscreened. All electrons are taken to have one mean free path λ, which isn't calculated. Correlations that make electrons heavier are left out.", "The remaining notes are on the crystal's structure and ground state.", "r²SCAN puts grey tin, the reference for Sn, about 0.1 eV per atom too far below white tin, the metal (against the real difference in Mehl et al., arXiv:2010.07168). So a metal's formation energy can be about 0.1 eV too high for each Sn atom, as our fit to measured intermetallics also finds, with a wide scatter. That changes its energy above the hull only where elemental Sn is a competing phase."], "structure": {"cell": {"a": 10.505, "c": 18.585}, "sites": [["Ba", "6c", 0, 0, 0.3494], ["Sr", "6c", 0, 0, 0.105], ["Sn", "9d", 0.5, 0, 0.5], ["Sn", "18f", 0.2904, 0, 0], ["Sn", "18h", 0.1646, 0.8354, 0.4608]], "relaxed_in": "r²SCAN", "starting_structure": "a calculated one from the Alexandria database"}, "values": {"plasma_frequency_eV": 3.06, "rms_fermi_velocity_1e5_m_per_s": 4.35, "resistivity_times_mean_free_path_1e-16_ohm_m2": 26.0, "lowest_plasma_frequency_eV": 2.92, "highest_plasma_frequency_eV": 3.33, "resistivity_times_mean_free_path_along_best_axis_1e-16_ohm_m2": 24.0, "resistivity_times_mean_free_path_along_worst_axis_1e-16_ohm_m2": 27.2}, "ground_state": {"method": "r²SCAN", "program": "dft", "energy_above_hull_meV_per_atom": 160, "magnetic_order": "none"}, "notes_on_the_results": {"notes": ["The plasma frequency is 2.92 eV in the ab plane and 3.33 along c, with a root mean square of 3.06. On their own k-mesh, these sums have 0.59 states per eV and atom at the Fermi level.", "The resistivity times λ is 27.2 × 10⁻¹⁶ Ω m² in the ab plane and 24.0 along c, with a harmonic mean of 26.0."]}, "run_times": {"this_property": ["r²SCAN single point with band energies, 12 runs (19 atoms, 80 k-points): from 17 s (bands at 26 k-points) to 3.8 min (bands at 1,027 k-points) on 16 vCPUs (Intel Xeon), summing to 28 min.", "BoltzTraP2, band interpolation and Boltzmann transport, 6 runs (19 atoms): from 2 s (7 bands, 26 irreducible k-points) to 29 s (8 bands, 2,054 irreducible k-points) on 4 vCPUs (AMD EPYC), summing to 49 s.", "Together these used 7.5 vCPU-hours."]}}